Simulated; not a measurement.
{"formula": "Ba2Au5Ga3", "space_group": "Ibam", "property": "Bader charges", "method": {"name": "r²SCAN, with Bader's analysis of the density", "program": "our DFT code", "known_error": "In our tests on over 100 crystals, our DFT code's and VASP's mean charges of an element differed by 0.01 e in the median, and by about 0.3 e at most, in perchlorates, where our DFT code's match a calculation with all the electrons."}, "notes": ["Sites are numbered by element in the order of the structure's list, and are given only where an element's atoms differ by 0.05 e or more.", "A Bader charge is not an oxidation state: in a salt it's usually smaller, and in an alloy it also counts how the atoms share the space.", "Our own script averages the atoms' charges, and gives any maximum of the density on a bond between two like atoms of a non-metal or metalloid to those atoms.", "Electrons between the atoms, as in an electride, count as an atom's unless the density has a maximum there.", "The values leave out spin–orbit coupling."], "values": {"mean_charges_e": {"Ba": 1.36, "Au": -0.79, "Ga": 0.42}, "charges_of_unlike_sites_e": {"Au1": -0.84, "Au2": -0.67, "Au3": -0.89}, "mean_basin_volumes_Å3": {"Ba": 25.4, "Au": 26.4, "Ga": 16.6}}, "structure": {"cell": {"a": 10.16, "b": 13.314, "c": 6.872}, "sites": [["Ba", "8j", 0.2468, 0.1319, 0], ["Au", "4a", 0, 0, 0.25], ["Au", "8g", 0, 0.2501, 0.25], ["Au", "8j", 0.1345, 0.3923, 0], ["Ga", "4b", 0.5, 0, 0.25], ["Ga", "8j", 0.1111, 0.8752, 0]], "relaxed_in": "r²SCAN", "starting_structure": "a calculated one from the Alexandria database"}, "ground_state": {"method": "r²SCAN", "program": "our DFT code", "energy_above_hull_meV_per_atom": 12, "magnetic_order": "none"}, "run_times": {"this_property": ["Our DFT code, r²SCAN single point with Bader charges (20 atoms, 192 k-points): 25 s on 16 vCPUs (AMD EPYC)."]}}